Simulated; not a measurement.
{"formula": "Sr2Si", "space_group": "Fm-3m", "property": "elastic stiffness", "method": {"name": "r²SCAN, from the stresses under strains of about 1% with the atoms relaxed, at 0 K", "program": "dft", "known_error": "In our tests of r²SCAN on semiconductors and insulators without moments, the bulk modulus was typically 6% from the measured one (167 crystals), and the shear modulus 4%, mostly too high (57)."}, "notes": ["The constants are the independent ones, in Voigt's notation.", "The first three moduli are a polycrystal's, as Hill's means of Reuss's and Voigt's bounds, and they give the sound speeds and the Debye temperature. The hydrostatic bulk modulus is a single crystal's, in the limit of zero pressure. The minimum conductivity is Cahill's estimate of what vibrations alone would carry in the same solid fully disordered, at high temperature, and isn't the crystal's.", "An elastically stable crystal can still have unstable vibrations."], "structure": {"cell": {"a": 7.629}, "sites": [["Sr", "8c", 0.25, 0.25, 0.25], ["Si", "4a", 0, 0, 0]], "relaxed_in": "r²SCAN", "starting_structure": "a calculated one from the Alexandria database"}, "values": {"bulk_modulus_GPa": 30.9, "shear_modulus_GPa": 19.8, "young_modulus_GPa": 48.9, "poisson_ratio": 0.24, "elastically_stable": true, "elastic_constants_GPa": {"C11": 70.1, "C12": 11.3, "C44": 15.1}, "density_g_per_cm3": 3.04, "hydrostatic_bulk_modulus_GPa": 30.9, "bulk_modulus_bounds_GPa": [30.9, 30.9], "shear_modulus_bounds_GPa": [18.7, 20.8], "universal_anisotropy_index": 0.55, "bulk_over_shear_modulus": 1.56, "young_moduli_along_x_y_z_GPa": [67.0, 67.0, 67.0], "linear_compressibilities_along_x_y_z_per_TPa": [10.8, 10.8, 10.8], "longitudinal_sound_speed_km_per_s": 4.34, "transverse_sound_speed_km_per_s": 2.55, "mean_sound_speed_km_per_s": 2.83, "debye_temperature_K": 253, "minimum_lattice_thermal_conductivity_W_per_m_K": 0.47}, "ground_state": {"method": "r²SCAN", "program": "dft", "energy_above_hull_meV_per_atom": 6, "magnetic_order": "none"}, "notes_on_the_results": {"notes": ["The remaining notes are on the crystal's structure and ground state.", "The crystal lies 6 meV per atom above another structure of this formula, a measured one (COD 1520913) in space group Pnma.", "At its size, the gap in r²SCAN is typically 20 to 40% too narrow, by our tests, and can be under half the real one."]}, "run_times": {"this_property": ["r²SCAN relaxation in a fixed cell for the elastic constants, 2 runs (3 atoms, 8×8×8 k-mesh, 2 steps): 9 to 10 s each on 4 vCPUs (AMD EPYC)."]}}